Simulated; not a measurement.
{"formula": "MgSi2B12", "space_group": "Pnma", "property": "elastic stiffness", "method": {"name": "r²SCAN, from the stresses under strains of about 1% with the atoms relaxed, at 0 K", "program": "dft", "known_error": "In our tests of r²SCAN on semiconductors and insulators without moments, the bulk modulus was typically 6% from the measured one (167 crystals), and the shear modulus 4%, mostly too high (57)."}, "notes": ["The constants are the independent ones, in Voigt's notation, with x along a and y in the plane of a and b.", "The first three moduli are a polycrystal's, as Hill's means of Reuss's and Voigt's bounds, and they give the sound speeds and the Debye temperature. The hydrostatic bulk modulus is a single crystal's, in the limit of zero pressure. The minimum conductivity is Cahill's estimate of what vibrations alone would carry in the same solid fully disordered, at high temperature, and isn't the crystal's.", "An elastically stable crystal can still have unstable vibrations.", "The remaining notes are on the crystal's structure and ground state.", "The gap in r²SCAN is typically 20 to 30% too narrow, by our tests."], "values": {"bulk_modulus_GPa": 173, "shear_modulus_GPa": 150, "young_modulus_GPa": 348, "poisson_ratio": 0.16, "elastically_stable": true, "elastic_constants_GPa": {"C11": 380, "C12": 57.4, "C13": 58.2, "C22": 375, "C23": 59.8, "C33": 454, "C44": 173, "C55": 126, "C66": 117}, "density_g_per_cm3": 2.48, "hydrostatic_bulk_modulus_GPa": 172, "bulk_modulus_bounds_GPa": [172, 173], "shear_modulus_bounds_GPa": [147, 152], "universal_anisotropy_index": 0.18, "bulk_over_shear_modulus": 1.15, "young_moduli_along_x_y_z_GPa": [366, 360, 438], "linear_compressibilities_along_x_y_z_per_TPa": [2.06, 2.09, 1.66], "longitudinal_sound_speed_km_per_s": 12.3, "transverse_sound_speed_km_per_s": 7.77, "mean_sound_speed_km_per_s": 8.55, "debye_temperature_K": 1206, "minimum_lattice_thermal_conductivity_W_per_m_K": 3.5}, "structure": {"cell": {"a": 11.003, "b": 6.113, "c": 8.377}, "sites": [["Mg", "4c", 0.0709, 0.25, 0.1589], ["Si", "4c", 0.0817, 0.25, 0.8679], ["Si", "4c", 0.4155, 0.25, 0.1012], ["B", "4c", 0.1007, 0.25, 0.4454], ["B", "4c", 0.1534, 0.25, 0.6487], ["B", "4c", 0.3526, 0.25, 0.3454], ["B", "4c", 0.403, 0.25, 0.5569], ["B", "8d", 0.1693, 0.5148, 0.9668], ["B", "8d", 0.1728, 0.017, 0.5301], ["B", "8d", 0.2082, 0.5919, 0.1662], ["B", "8d", 0.213, 0.091, 0.3335]], "relaxed_in": "r²SCAN", "starting_structure": "a measured one from the Crystallography Open Database"}, "ground_state": {"method": "r²SCAN", "program": "dft", "energy_above_hull_meV_per_atom": 0, "magnetic_order": "none"}, "run_times": {"this_property": ["r²SCAN relaxation in a fixed cell for the elastic constants, 7 runs (60 atoms, 36 k-points): from 18 s (2 steps) to 40 s (5 steps) on 16 vCPUs (AMD EPYC), summing to 3.9 min."]}}